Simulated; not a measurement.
{"formula": "PdPaS3", "space_group": "P2_1/c", "property": "magnetic ground state among collinear orders", "method": {"name": "r²SCAN", "program": "dft", "known_error": "On insulators without a U in our tests, it told rightly whether a magnet has a net moment or is an antiferromagnet in 124 of 135, missed measured ordered moments by 0.4 μB on average, and gave an order to 9 of 22 that really have none. Its competing phases and elements may have used any of our builds. Put on one zero, their energies agreed within 0.13 meV per atom in nine of ten, but about one magnetic run in fifty ended in another state."}, "notes": ["The moments are spins alone, and a site's is that within a sphere whose radius is about 0.4 of its atom's shortest bond.", "A label such as S1 counts that element's sites, in the structure's order.", "The values with spin–orbit coupling rest on a further run, with no atom moved and the spins started along c. All the others leave it out.", "Few compounds of Pa have been made, so a missing competing phase is likelier than usual."], "caution": "Some of these results are doubtful; see the notes after them.", "values": {"magnetic_order": "antiferromagnetic", "kind_of_order_is_decided_in_this_method": true, "net_moment_μB_per_formula_unit": 0.0, "site_moments_μB": {"Pd": [0.27, -0.27], "Pa": [0.07, -0.07], "S1": [0.05, -0.05], "S2": [0.08, -0.08]}, "with_spin_orbit": {"sizes_of_spin_moments_μB": {"Pd": 0.26}}, "without_it_on_the_same_k_points": {"sizes_of_spin_moments_μB": {"Pd": 0.27}}, "list_of_orders": [{"order": "the ground state's order (spins opposed in none of the Pd–Pd pairs at 3.44 Å, all at 4.36 Å, all at 4.92 Å and all at 6.45 Å)", "energy_meV_per_magnetic_atom": -10.0}, {"order": "spins opposed in none of the Pd–Pd pairs at 3.44 Å, none at 4.36 Å, none at 4.92 Å and all at 6.45 Å", "energy_meV_per_magnetic_atom": -9.4}, {"order": "spins opposed in all of the Pd–Pd pairs at 3.44 Å, all at 4.36 Å, none at 4.92 Å and all at 6.45 Å", "energy_meV_per_magnetic_atom": -6.8}, {"order": "parallel spins (0.4 μB on Pa)", "energy_meV_per_magnetic_atom": 0}]}, "structure": {"cell": {"a": 7.231, "b": 7.626, "c": 8.53, "beta": 108.35}, "sites": [["Pd", "4e", 0.0873, 0.1907, 0.4407], ["Pa", "4e", 0.2276, 0.625, 0.4201], ["S", "4e", 0.1118, 0.5663, 0.7003], ["S", "4e", 0.2335, 0.5666, 0.1062], ["S", "4e", 0.3971, 0.1835, 0.9973]], "relaxed_in": "r²SCAN", "starting_structure": "a calculated one from the Alexandria database"}, "ground_state": {"method": "r²SCAN", "program": "dft", "energy_above_hull_meV_per_atom": 67}, "notes_on_the_results": {"notes": ["By their coarse meshes of k-points, the list's energies can be several meV off.", "Spins are parallel out to 3.45 Å, and opposed in all of the Pd–Pd pairs at 4.36 Å and in all at 4.91 Å. The spins form alternating (102) layers, 3.1 Å apart.", "This is the lowest state found from 53 collinear starts. The list's distances and energies, per Pd, are from rougher runs with fewer k-points, on the structure relaxed from parallel spins. With the two compared states relaxed and with the full k-points, this state lies 12.4 meV per Pd below parallel spins. The list leaves out further states, from −6.4 up.", "The ground state's band edges weren't searched for again with spin–orbit coupling, so its gap with that may be too wide.", "In r²SCAN, a gap as narrow as this crystal's is often half the real one, or less."]}}